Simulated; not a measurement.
{"material": "amorphous Si₆₈Sr₃₂ oxynitride with 68% N", "family": "silicate glasses and oxynitrides", "design": {"base": "Si", "second": "Sr", "second_percent": 32, "third": null, "third_percent": 0, "fourth": null, "fourth_percent": 0, "nitrogen": 68}, "nominal_atomic_percent": {"N": 37.83, "O": 17.8, "Si": 30.17, "Sr": 14.2}, "method": "The learned potential PET-MAD-S 1.6 cooled 6 melts of about 100 atoms (starting temperature 3700 to 4300 K) at 81 to 95 K/ps, with its pressure corrected to DFT's, to 45% of their starting temperature, and then to 300 K in a few ps. r²SCAN+rVV10 then relaxed each glass's atoms and volume at 0 K. Springs kept the hot anions from pairing. So fast a quench leaves more disorder than a real glass has, and the composition may really crystallise or unmix. VASP then calculated the cells in r²SCAN+rVV10 at one k-point, without spin. A cell counts as relaxed if no force is over 0.15 eV/Å. A learned potential proposes how the ions follow a strain or a field, and directions in which it slides are pinned. That can leave one cell's modulus a fifth too high. The moduli are Voigt's averages, an upper bound. Neighbours are counted within 1.32 times the cation's usual distance to its three nearest anions, and their means are over the cations. The mean bond length averages each kind of bond's median. The formation energy is from the elements' crystals and molecules, whose runs had their own cutoff and k-meshes, with no correction. The electrons' responses are plain r²SCAN's. The spectrum is of independent electrons on a finer mesh, with the empty bands raised by HSE06's shift. Tauc's line is fitted where α is 30,000 to 200,000 per cm, and no gap is given where it ends well below the cells' lowest transitions. The index is at 633 nm, from ε∞ in a finite field, with that spectrum's dispersion.", "check_against_measurements": {"summary": "Against measurements on dense films and bulk glasses of oxides and oxynitrides, this method's mean error, and its root-mean-square error in a change, were: density 1% low and 5% (45 cases); Young's modulus 18% low and 21% (29 cases); index 1% high and 3% (34 cases); dielectric constant κ 3% low and 37% (76 cases); Tauc gap 13% low and 23% (31 cases, and 1 with no value). Over amorphous materials of all sorts, they were 1% high and 2% for 50 bond lengths, and 1% high and 13% for 53 coordination numbers. No formation energy or thermal conductivity was compared.", "properties": {"density": {"bar": "met", "least_change_taken_as_resolved": "12%"}, "Young's modulus": {"bar": "missed, with an error in a change of 21% (23% among films), against a bar of 11% and 64% for predicting no change", "least_change_taken_as_resolved": "26%"}, "refractive index": {"bar": "missed, with an error in a change of 4.1% among films, against a bar of 3.5% and 19% for predicting no change", "least_change_taken_as_resolved": "7%"}, "dielectric constant κ": {"bar": "missed, with an error in a change of 37% (45% among films), against a bar of 15% and 90% for predicting no change", "least_change_taken_as_resolved": "45%"}, "Tauc gap": {"bar": "missed, with an error in a change of 23%, against a bar of 9% and 39% for predicting no change", "least_change_taken_as_resolved": "26%"}, "mean bond length": {"bar": "missed, with an error in a change of 2.7% among films, against a bar of 2% and 22% for predicting no change", "least_change_taken_as_resolved": "4%"}, "mean coordination number": {"bar": "missed, with an error in a change of 13% (15% among films), against a bar of 10% and 69% for predicting no change", "least_change_taken_as_resolved": "17%"}}}, "density_g_per_cm3": {"mean": 3.528, "standard_error": 0.021, "cells": 6}, "youngs_modulus_gpa": {"mean": 119.264, "standard_error": 7.235, "cells": 6}, "refractive_index": {"mean": 1.905, "standard_error": 0.004, "cells": 4}, "static_dielectric_constant": {"mean": 9.916, "standard_error": 0.098, "cells": 4}, "tauc_gap_ev": {"mean": 4.337, "standard_error": 0.121, "cells": 4}, "mean_coordination": {"mean": 4.868, "standard_error": 0.048, "cells": 6}, "mean_bond_length_angstrom": {"mean": 2.141, "standard_error": 0.011, "cells": 6}, "formation_energy_ev_per_atom": {"mean": -1.819, "standard_error": 0.008, "cells": 6}, "reuss_lower_bound_on_youngs_modulus_gpa": 109.33, "neighbours": {"N": {"Si": {"number": 2.385, "median_distance_angstrom": 1.721}, "Sr": {"number": 1.637, "median_distance_angstrom": 2.713}}, "O": {"Si": {"number": 1.623, "median_distance_angstrom": 1.664}, "Sr": {"number": 1.972, "median_distance_angstrom": 2.605}}, "Si": {"N": {"number": 2.994, "median_distance_angstrom": 1.721}, "O": {"number": 0.956, "median_distance_angstrom": 1.664}}, "Sr": {"N": {"number": 4.353, "median_distance_angstrom": 2.713}, "O": {"number": 2.459, "median_distance_angstrom": 2.605}}}, "spectrum": {"note": "Near and below the gap it includes the defect states that so fast a quench leaves.", "photon_energy_ev": [3.3, 3.8, 4.3, 4.8, 5.3, 5.8, 6.3, 6.8, 7.3], "epsilon_2": [0.0, 0.008, 0.042, 0.137, 0.466, 0.878, 1.383, 2.112, 2.625]}, "notes_on_the_results": {"remarks": ["HSE06's highest filled and lowest empty levels at Γ, which may be a defect's, lie 3.45, 3.84, 3.69, 3.98 eV apart in the cells. It puts the six levels on each side of the gap 0.91 eV further apart, on average, than r²SCAN does.", "Tauc's line is fitted to the cells' mean r²SCAN spectrum of independent electrons, raised by that much, where α is 30,000 to 200,000 cm⁻¹. α first reaches 10,000 cm⁻¹ at 4.65 eV and 100,000 cm⁻¹ at 5.75 eV.", "The cells' own indices are 1.911, 1.913, 1.897, 1.899, and those cells' mean density is 3.540 g/cm³."]}, "run_times": ["melt and quench on the learned potential PET-MAD-S 1.6 (with VASP's single points, to correct its pressure), 6 runs (95 to 102 atoms): 4,320 to 7,173 s each on 4 vCPUs (AMD EPYC, Intel Xeon).", "r²SCAN+rVV10 relaxation in VASP, 6 runs (95 to 102 atoms): 177 to 601 s each on 16 vCPUs (AMD EPYC, Intel Xeon).", "r²SCAN response to a field in VASP, 4 runs (95 to 102 atoms): 883 to 1,740 s each on 16 vCPUs (AMD EPYC, Intel Xeon).", "r²SCAN+rVV10 force constants in VASP, 4 runs (95 to 102 atoms): 521 to 1,198 s each on 16 vCPUs (AMD EPYC).", "r²SCAN+rVV10 elastic constants in VASP, 6 runs (95 to 102 atoms): 597 to 1,202 s each on 16 vCPUs (AMD EPYC, Intel Xeon).", "HSE06 levels in VASP, 4 runs (95 to 102 atoms): 157 to 200 s each on 16 vCPUs (AMD EPYC).", "r²SCAN optical spectrum in VASP, 4 runs (95 to 102 atoms): 470 to 792 s each on 16 vCPUs (AMD EPYC)."]}